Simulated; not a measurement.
{"formula": "Hf3CuZn12", "space_group": "P4/mmm", "property": "electric field gradients and quadrupole couplings", "method": {"name": "r²SCAN", "program": "dft", "known_error": "In our tests on 74 crystals, 83 quadrupole couplings of various elements lay typically 10% from the measured ones, and within 25% four times in five, though small ones can be far off."}, "notes": ["The gradients are for atoms at rest. Vzz is the tensor's principal value of largest size. A coupling is the size of eQVzz/h, for the isotope's tabulated quadrupole moment Q (Stone, IAEA, INDC(NDS)-0833, 2021). A site's number counts its element's sites in the structure's order.", "Spin–orbit coupling is left out, which can move the gradients at and beside Hf. In our tests it moved some heavy elements' by next to nothing, and Bi's in Bi₂Se₃ by over half."], "caution": "Some of these results are doubtful; see the notes after them.", "values": {"sites": {"Hf1": {"Vzz_1e21_V_per_m2": -1.71, "asymmetry": 0.0, "isotope": "177Hf", "quadrupole_coupling_size_MHz": 139, "highest_NQR_line_MHz": 29.8}, "Hf2": {"Vzz_1e21_V_per_m2": 2.41, "asymmetry": 0.0, "isotope": "177Hf", "quadrupole_coupling_size_MHz": 197, "highest_NQR_line_MHz": 42.2}, "Cu": {"Vzz_1e21_V_per_m2": -0.9, "asymmetry": 0.0, "Vzz_axis": "along c", "isotope": "63Cu", "quadrupole_coupling_size_MHz": 4.8, "highest_NQR_line_MHz": 2.4}, "Zn1": {"Vzz_1e21_V_per_m2": 5.01, "asymmetry": 0.0, "isotope": "67Zn", "quadrupole_coupling_size_MHz": 14.8, "highest_NQR_line_MHz": 4.43}, "Zn2": {"Vzz_1e21_V_per_m2": 4.73, "asymmetry": 0.0, "isotope": "67Zn", "quadrupole_coupling_size_MHz": 14.0, "highest_NQR_line_MHz": 4.19}, "Zn3": {"Vzz_1e21_V_per_m2": 5.23, "asymmetry": 0.0, "isotope": "67Zn", "quadrupole_coupling_size_MHz": 15.4, "highest_NQR_line_MHz": 4.63}, "Zn4": {"Vzz_1e21_V_per_m2": 4.64, "asymmetry": 0.32, "isotope": "67Zn", "quadrupole_coupling_size_MHz": 13.7, "highest_NQR_line_MHz": 4.03}, "Zn5": {"Vzz_1e21_V_per_m2": 2.44, "asymmetry": 0.28, "isotope": "67Zn", "quadrupole_coupling_size_MHz": 7.2, "highest_NQR_line_MHz": 2.13}}}, "structure": {"cell": {"a": 4.037, "c": 14.971}, "sites": [["Hf", "1a", 0, 0, 0], ["Hf", "2g", 0, 0, 0.2627], ["Cu", "1b", 0, 0, 0.5], ["Zn", "1c", 0.5, 0.5, 0], ["Zn", "1d", 0.5, 0.5, 0.5], ["Zn", "2h", 0.5, 0.5, 0.2645], ["Zn", "4i", 0, 0.5, 0.1311], ["Zn", "4i", 0, 0.5, 0.3919]], "relaxed_in": "r²SCAN", "starting_structure": "a calculated one from the Alexandria database"}, "ground_state": {"method": "r²SCAN", "program": "dft", "energy_above_hull_meV_per_atom": 30, "magnetic_order": "none"}, "notes_on_the_results": {"notes": ["At Cu, a coarser mesh of k-points changes the gradient by 8%.", "By Löwdin's projections, Cu's d orbitals hold 9.81 electrons, and dxy + dx²−y² − (dxz + dyz)/2 − dz² is +0.02, with z along the axis of Vzz. These counts move charge from anions to cations, so they compare only between sites with like neighbours, and to about 0.03 electron. A positive imbalance makes Vzz more positive, but uneven p orbitals, which aren't counted, often outweigh it.", "At Hf1, Hf2, Zn1, Zn2, Zn3, Zn4 and Zn5, a coarser mesh of k-points may change the gradient by up to a quarter, or by 0.04 × 10²¹ V/m² where it is small."]}, "run_times": {"this_property": ["r²SCAN single point with electric field gradients (16 atoms, 726 k-points): 20 s on 16 vCPUs (AMD EPYC).", "r²SCAN single point with electric field gradients (16 atoms, 392 k-points): 50 s on 4 vCPUs (AMD EPYC).", "r²SCAN single point (16 atoms, 392 k-points): 84 s on 4 vCPUs (AMD EPYC).", "Together these used 14 vCPU-minutes."]}}